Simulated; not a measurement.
{"formula": "C12H12GdNaO12", "space_group": "C222_1", "property": "band gap", "method": {"name": "HSE06, without phonons or spin–orbit coupling", "program": "dft", "known_error": "In our tests on 150 semiconductors to which it gave 1 to 4 eV, HSE06 missed the measured gap by 0.3 eV on average, and was up to about 1 eV too narrow in ionic ones."}, "notes": ["HSE06 with spin–orbit coupling isn't set up here for magnets.", "Coordinates of k are in the reciprocal axes of the conventional cell.", "The remaining notes are on the crystal's structure and ground state.", "r²SCAN+rVV10 can choose the wrong magnetic order, or give one to a crystal that really has none."], "caution": "The crystal's structure or ground state is in some doubt; see the notes after the results.", "values": {"band_gap_eV": 3.78, "gap_type": "direct", "valence_top_at": "zone-boundary point k = (0, 1, 0)", "conduction_bottom_at": "zone-boundary point k = (0, 1, 0)", "least_direct_gap_eV": 3.78, "band_gap_with_spin_orbit_eV": null}, "structure": {"cell": {"a": 6.807, "b": 30.394, "c": 7.455}, "sites": [["Na", "4b", 0, 0.1405, 0.25], ["Gd", "4b", 0, 0.6949, 0.25], ["H", "8c", 0.1192, 0.104, 0.5963], ["H", "8c", 0.1121, 0.3488, 0.3784], ["H", "8c", 0.1083, 0.0992, 0.9116], ["H", "8c", 0.2225, 0.2899, 0.2281], ["H", "8c", 0.1858, 0.0502, 0.2387], ["H", "8c", 0.1858, 0.0316, 0.7648], ["C", "4b", 0, 0.4144, 0.25], ["C", "4b", 0, 0.4634, 0.25], ["C", "4b", 0, 0.5548, 0.25], ["C", "4b", 0, 0.6036, 0.25], ["C", "8c", 0.0915, 0.2857, 0.3114], ["C", "8c", 0.106, 0.2425, 0.4129], ["C", "8c", 0.1773, 0.4865, 0.2581], ["C", "8c", 0.1778, 0.468, 0.7434], ["O", "8c", 0.0093, 0.1009, 0.5149], ["O", "8c", 0.0403, 0.2416, 0.5693], ["O", "8c", 0.0789, 0.3202, 0.4394], ["O", "8c", 0.1596, 0.3942, 0.2816], ["O", "8c", 0.1616, 0.3755, 0.7506], ["O", "8c", 0.1795, 0.2098, 0.3331]], "relaxed_in": "r²SCAN+rVV10", "starting_structure": "a measured one from the Crystallography Open Database"}, "ground_state": {"method": "r²SCAN+rVV10", "program": "dft", "energy_above_hull_meV_per_atom": 136, "band_gap_eV": 3.05, "magnetic_order": "ferromagnetic", "kind_of_order_is_decided_in_this_method": false}, "notes_on_the_results": {"notes": ["Both edges belong to the majority spin.", "The remaining notes are on the crystal's structure and ground state.", "The magnetic order is undecided, since the lowest states are too close to rank with confidence."]}, "run_times": {"this_property": ["HSE06 single point with band energies (76 atoms, 9 k-points, bands at 5 k-points, spin-polarised): 72 s on 32 vCPUs (AMD EPYC)."]}}